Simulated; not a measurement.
{"formula": "Sc3SbPO", "space_group": "P2_1/m", "property": "optical response and colour of a metal", "method": {"name": "r²SCAN", "program": "dft", "known_error": "In our tests on 21 metals, its reflectance near 633 nm missed the measured one by 4 percentage points in the median, but by 19 to 28 in copper, TiN and AuAl₂, and in an earlier test by 38 in VN."}, "notes": ["The spectrum is that of independent particles, without local fields or spin–orbit coupling. The free electrons' damping isn't calculated, but taken as 0.1 eV. The transitions between bands are smeared by 0.1 eV, and their lifetimes, which would smooth peaks and dips, are left out.", "A reflectance is a flat surface's at normal incidence, and the colour is that of its mirror reflection in daylight. They and ε are means over polarisations. The film is free-standing and has that mean ε, and the sunlight is AM1.5G. The sphere is far smaller than the wavelength, and a value for a range is a mean over photon energy.", "The lowest plasmon is taken as the first energy at which ε₁ rises through zero with an ε₂ under 2, or under 5 if that zero is sharp. The strongest peak of energy loss can lie far higher. Over 8 eV ε₁ often grazes zero, so the plasmon can be many eV wide, and another zero could have counted. Its energy hasn't been tested against measurement."], "structure": {"cell": {"a": 8.081, "b": 3.811, "c": 8.228, "beta": 101.79}, "sites": [["Sc", "2e", 0.0753, 0.25, 0.3501], ["Sc", "2e", 0.3399, 0.25, 0.9851], ["Sc", "2e", 0.623, 0.25, 0.3447], ["Sb", "2e", 0.6748, 0.25, 0.7179], ["P", "2e", 0.1521, 0.25, 0.6716], ["O", "2e", 0.5923, 0.25, 0.0881]], "relaxed_in": "r²SCAN", "starting_structure": "a calculated one from the Alexandria database"}, "values": {"unscreened_plasma_energy_of_free_electrons_eV": 2.2, "least_unscreened_plasma_energy_over_polarisations_eV": 1.64, "polarisation_of_plasmon_and_onset": "in the direction in which the crystal conducts best", "lowest_plasmon_eV": 15.56, "interband_onset_eV": null, "reflectance_percent": {"450 nm": 38, "550 nm": 37, "633 nm": 33, "650 nm": 33}, "permittivity_at_633_nm": {"ε1": 9.6, "ε2": 7.4}, "interband_ε2": {"0.5 eV": 22, "0.75 eV": 13, "1 eV": 7.8, "1.25 eV": 5.4, "1.5 eV": 5.5, "2 eV": 7.5, "3 eV": 11, "5 eV": 7.2}, "colour_CIELAB": {"L*": 67, "a*": -3, "b*": -2, "C*": 4}, "sunlight_absorbed_by_an_opaque_piece_percent": 64, "daylight_through_a_10_nm_film_percent": 40, "width_of_hyperbolic_range_eV": 0.0, "absorption_of_a_small_sphere_in_water_um2_per_um3": {"400 to 700 nm": 12, "700 to 1350 nm": 7.4}, "mean_interband_ε2_from_800_to_2500_nm": 9.6}, "ground_state": {"method": "r²SCAN", "program": "dft", "energy_above_hull_meV_per_atom": 94, "magnetic_order": "none"}, "notes_on_the_results": {"notes": ["The free electrons' plasma energy is 2.20 eV (2.5 along b, 2.4 nearly perpendicular to the bc plane and 1.6 at 8° from c). The plasmon is given for light polarised in the direction in which the crystal conducts best. That polarisation's ε₁ first rises through zero at 1.22 eV, but with an ε₂ of 6.2 that is too damped to count as a plasmon. The lowest zero that is sharp, or has little loss, is the plasmon at 15.56 eV.", "Up to 8 eV, the mean ε₂ of the transitions between bands has local peaks of 11 at 2.8 eV and 6.3 at 7.0 eV. For light polarised in the direction in which the crystal conducts best, the ε₂ of the transitions between bands is already over 1 at 0.3 eV, the lowest energy that is looked at, so no onset is given. A clear window, in which it stays under 1 just above the plasmon, is looked for only where the plasmon lies under 5 eV.", "At 633 nm, depending on the polarisation, the reflectance runs from 30 to 37%, a contrast of 8 points by the unrounded values.", "Between 0.5 and 5 eV, a small sphere of it in water absorbs with its most prominent peak at 1.16 eV, where its cross-section for each volume is 9.7 μm² per μm³ and ε is −1.4 + 7.0i for the polarisation that absorbs most. By 5 eV that cross-section has risen further, to 56. The sphere's plasmon needs ε₁ near −3.5 and a small ε₂.", "From 6.02 eV to 7.00 eV, ε₁ is negative for one polarisation and positive for another, and that is the widest of several such stretches. But to count as hyperbolic it has to be larger in size than ε₂ in both, and no such range is 0.05 eV wide. Within that stretch it comes nearest at 6.95 eV, where ε is −0.62 + 5.7i nearly perpendicular to the bc plane and 0.75 + 7.1i at 4° from c."]}, "run_times": {"this_property": ["r²SCAN single point with independent-particle optics (12 atoms, 252 k-points, 161 bands, k·p interpolation between the k-points): 35 s on 16 vCPUs (AMD EPYC)."]}}